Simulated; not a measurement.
{"formula": "C16H11Cl2NO4", "space_group": "P-1", "property": "refractive index and optical absorption", "method": {"name": "r²SCAN+rVV10 by independent particles, moved to HSE06's gap, without excitons, local fields, phonons or spin–orbit coupling", "program": "dft", "known_error": "In our tests on three crystals of molecules or rare-gas atoms the refractive index was 6 to 9% too high, partly because their relaxed cells are denser than the measured ones."}, "notes": ["Local fields, which are strong in a molecule or a molecular ion, would lower the index most along its bonds, and can halve the birefringence, though they hardly changed a carbonate's.", "The onsets rest on HSE06's gap, which is too narrow in such crystals, and leave out excitons, which lower a real edge and so take back much of that error, or reverse it. In our two tests, that gap lay 0.3 and 0.4 eV above the measured edge of absorption.", "Coordinates of k are in the reciprocal axes of the conventional cell.", "The remaining notes are on the crystal's structure and ground state.", "In a crystal of molecules, the gap in r²SCAN+rVV10 was typically 35 to 45% narrower than by G₀W₀ in our tests."], "caution": "The crystal's structure or ground state is in some doubt; see the notes after the results.", "structure": {"cell": {"a": 7.728, "b": 8.028, "c": 12.242, "alpha": 86.01, "beta": 81.74, "gamma": 72.16}, "sites": [["C", "2i", -0.033, 0.2979, 0.1123], ["C", "2i", 0.1282, 0.7477, 0.0905], ["C", "2i", 0.0573, 0.2194, 0.9191], ["C", "2i", 0.1009, 0.2404, 0.0233], ["C", "2i", 0.1264, 0.8773, 0.6203], ["C", "2i", 0.2158, 0.6655, 0.9018], ["C", "2i", 0.19, 0.4601, 0.3865], ["C", "2i", 0.2645, 0.69, 0.0028], ["C", "2i", 0.2014, 0.1834, 0.8224], ["C", "2i", 0.2789, 1, 0.4717], ["C", "2i", 0.2959, 0.1524, 0.4095], ["C", "2i", 0.3338, 0.341, 0.6763], ["C", "2i", 0.3973, 0.838, 0.4414], ["C", "2i", 0.4272, 0.1381, 0.318], ["C", "2i", 0.4505, 0.0252, 0.7114], ["C", "2i", 0.465, 0.1746, 0.6487], ["H", "2i", 0.0057, 0.3165, 0.191], ["H", "2i", 0.0113, 0.9249, 0.6839], ["H", "2i", 0.0838, 0.5674, 0.4278], ["H", "2i", 0.0985, 0.7877, 0.5671], ["H", "2i", 0.1636, 0.4541, 0.3018], ["H", "2i", 0.3205, 0.6188, 0.8326], ["H", "2i", 0.2495, 0.8103, 0.6581], ["H", "2i", 0.3247, 0.4779, 0.3866], ["H", "2i", 0.4062, 0.6655, 0.0144], ["H", "2i", 0.3908, 0.7201, 0.4882], ["H", "2i", 0.4405, 0.252, 0.2692], ["O", "2i", 0.147, 0.0295, 0.5588], ["O", "2i", 0.1794, 0.3041, 0.4474], ["O", "2i", 0.198, 0.3353, 0.7639], ["O", "2i", 0.3266, 0.4835, 0.6342], ["N", "2i", 0.3171, 0.0342, 0.8014], ["Cl", "2i", 0.1932, 0.7829, 0.2146], ["Cl", "2i", 0.3283, 0.1952, 0.0426]], "relaxed_in": "r²SCAN+rVV10", "starting_structure": "a measured one from the Crystallography Open Database"}, "values": {"refractive_index_at_long_wavelengths": 1.83, "electronic_permittivity": 3.35, "refractive_index_at_589_nm": 1.9, "refractive_index_at_589_nm_by_polarisation": {"at 36° from a": 1.74, "at 43° from b": 1.84, "at 54° from a": 2.1}, "birefringence_at_long_wavelengths": 0.3, "birefringence_at_589_nm": 0.363, "abbe_number": 15, "onset_of_direct_absorption_at_1_per_μm_eV": 3.72, "onset_above_band_gap_eV": 0.03, "onset_of_direct_absorption_at_10_per_μm_eV": 3.8, "direct_absorption_at_589_nm_per_μm": 0, "efficiency_of_an_ideal_solar_cell_0.5_μm_thick_by_direct_absorption_percent": 0.5}, "ground_state": {"method": "r²SCAN+rVV10", "program": "dft", "energy_above_hull_meV_per_atom": 311, "magnetic_order": "none"}, "notes_on_the_results": {"notes": ["Every transition is moved up by 0.75 eV, which makes the least direct gap 3.69 eV, as in HSE06. That is also its band gap.", "The transition across r²SCAN+rVV10's least direct gap, at the zone-boundary point k = (0.5, 0, 0.5), is forbidden or nearly so: its Kane energy 2|p|²/m is under 0.01 eV. The first transition at that point whose mean Kane energy is 1 eV or more lies 0.57 eV higher.", "Some polarisation reaches 1 per μm at 3.70 eV, and at 4.67 eV all of them do, a spread of 0.97 eV. The first polarisation lies at 25° from b and the last at 33° from c, 49° apart.", "Up to 11 eV, the mean ε₂, smoothed by 0.1 eV, has 7 peaks, of which the lowest in energy and the most prominent are 3.4 at 4.2 eV, 3.4 at 4.6 eV, 3.9 at 5.6 eV and 1.4 at 6.7 eV.", "The remaining notes are on the crystal's structure and ground state.", "The crystal's relaxation moved far from the starting structure.", "Its volume ends 9% smaller than in the measured structure from which it began. The calculation leaves out thermal and zero-point expansion."]}, "run_times": {"this_property": ["HSE06 single point with band energies (68 atoms, 12 k-points, bands at 6 k-points): 48 s on 32 vCPUs (Intel Xeon).", "r²SCAN+rVV10 single point with independent-particle optics (68 atoms, 24 k-points, 287 bands, k·p interpolation between the k-points): 57 s on 16 vCPUs (Intel Xeon).", "r²SCAN+rVV10 single point with independent-particle optics (68 atoms, 24 k-points, 1 k-point for the optics, 97 empty bands): 84 s on 16 vCPUs (Intel Xeon).", "Together these used 63 vCPU-minutes."]}}